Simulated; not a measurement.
{"formula": "Pt5Ag6", "space_group": "C2/m", "property": "relaxed structure and formation energy", "method": {"name": "r²SCAN", "program": "our DFT code", "known_error": "On alloys and other crystals with few anions or none in our tests, it missed measured formation enthalpies by 0.05 eV per atom and volumes by 1.5% on average. Its competing phases and elements may have used any of our builds. Put on one zero, their energies agreed within 0.13 meV per atom in nine of ten, but about one magnetic run in fifty ended in another state."}, "notes": ["A learned potential took the relaxation's first steps, and DFT finished it. No distortion of lower symmetry was looked for, except any that an order of spins or orbitals brings, so the crystal may be unstable against one.", "The values with spin–orbit coupling rest on a further run, with no atom moved. All the others leave it out. In our tests on six compounds, our DFT code and VASP differed by 0.01 eV per atom on average in the coupling's effect on the formation energy.", "The hull is built from a list of measured and predicted phases of these elements, in the same method. Most of those were relaxed by a learned potential and then loosely by DFT, which in a few left the potential's cell as it was.", "In our tests the cohesive energies of 22 transition metals missed by 0.4 eV per atom on average, and a compound carries its elements' errors in proportion.", "The states at the Fermi level are averaged over about 0.1 eV.", "A label such as Pt1 counts that element's sites, in the structure's order.", "The formation energy is relative to fcc Pt and fcc Ag.", "Our list of phases has no other structure of this formula, so none was compared."], "structure": {"cell": {"a": 18.982, "b": 2.793, "c": 6.95, "beta": 104.02}, "sites": [["Pt", "2a", 0, 0, 0], ["Pt", "4i", 0.2705, 0, 0.173], ["Pt", "4i", 0.46, 0, 0.6521], ["Ag", "4i", 0.0929, 0, 0.718], ["Ag", "4i", 0.1817, 0, 0.4584], ["Ag", "4i", 0.3644, 0, 0.9091]], "relaxed_in": "r²SCAN", "before_relaxation": {"source": "a calculated one from the Alexandria database", "space_group": "C2/m", "cell": {"a": 19.178, "b": 2.819, "c": 7.029, "beta": 104.45}, "sites": [["Pt", "2a", 0, 0, 0], ["Pt", "4i", 0.2696, 0, 0.1717], ["Pt", "4i", 0.4606, 0, 0.6527], ["Ag", "4i", 0.0935, 0, 0.7183], ["Ag", "4i", 0.1814, 0, 0.458], ["Ag", "4i", 0.3651, 0, 0.9101]]}}, "values": {"formation_energy_eV_per_atom": -0.034, "energy_above_hull_meV_per_atom": 41, "cohesive_energy_eV_per_atom": 4.18, "band_gap_eV": 0.0, "states_at_fermi_level_per_eV_per_atom": 0.53, "unenhanced_sommerfeld_coefficient_mJ_per_K2_per_mol_of_atoms": 1.24, "density_g_per_cm3": 15.08, "volume_Å3_per_atom": 16.25, "magnetic_order": "none", "formation_energy_with_spin_orbit_eV_per_atom": -0.018, "band_gap_with_spin_orbit_eV": 0.0, "states_at_fermi_level_with_spin_orbit_per_eV_per_atom": 0.54, "dimensions_of_bonding": 3, "is_polar": false, "nearest_neighbours_Å": {"Pt–Pt": 2.73, "Ag–Ag": 2.75}, "neighbours": {"Pt1": "6 Pt (4 at 2.74 and 2 at 2.79 Å) and 6 Ag (4 at 2.86 and 2 at 2.94 Å) [cuboctahedron]", "Pt2": "4 Pt (2 at 2.73 and 2 at 2.79 Å) and 8 Ag at 2.85 to 2.90 Å [cuboctahedron]", "Pt3": "5 Pt (2 at 2.74, 2 at 2.79 and 1 at 2.89 Å) and 7 Ag at 2.82 to 2.96 Å [cuboctahedron]", "Ag1": "5 Ag (1 at 2.75, 2 at 2.79 and 2 at 2.88 Å) and 7 Pt (2 at 2.82, 4 at 2.88 and 1 at 2.94 Å) [cuboctahedron]", "Ag2": "7 Ag at 2.75 to 2.88 Å and 5 Pt (2 at 2.87, 1 at 2.90 and 2 at 2.96 Å) [cuboctahedron]", "Ag3": "6 Ag (2 at 2.79, 2 at 2.86 and 2 at 2.88 Å) and 6 Pt (1 at 2.84, 3 at 2.85 and 2 at 2.86 Å) [cuboctahedron]"}, "lowest_mixture_of_other_formulas": [{"formula": "PtAg", "space_group": "R-3m", "share_of_atoms": 0.727, "formation_energy_eV_per_atom": -0.082, "structure_is_from": "the Materials Project"}, {"formula": "PtAg2", "space_group": "P-3m1", "share_of_atoms": 0.273, "formation_energy_eV_per_atom": -0.057, "structure_is_from": "Alexandria"}], "energy_above_that_mixture_meV_per_atom": 41}, "notes_on_the_results": {"notes": ["The relaxed crystal is itself among the listed phases, one from Alexandria.", "No lower state came from starting with parallel or opposed spins."]}, "run_times": {"relaxation_and_ground_state": ["The learned potential PET-MAD, first guess at the structure, which DFT may not use (11 atoms): 17 s on 4 vCPUs (AMD EPYC).", "Our DFT code, r²SCAN single point, 3 runs (11 atoms): from 19 s (60 k-points, spin-polarised) to 34 s (240 k-points, light settings) on 4 vCPUs (Intel Xeon), summing to 79 s.", "Our DFT code, r²SCAN single point, 11 runs: from 12 s (11 atoms, 225 k-points, spin-polarised, light settings) to 54 s (22 atoms, 120 k-points, spin-polarised, light settings) on 16 vCPUs, summing to 4.4 min.", "Our DFT code, r²SCAN relaxation, 2 runs (11 atoms): 24 s (225 k-points, 5 steps) and 42 s (560 k-points, 4 steps) on 16 vCPUs (Intel Xeon).", "Our DFT code, r²SCAN single point with band energies (11 atoms, 320 k-points, bands at 354 k-points): 24 s on 16 vCPUs (Intel Xeon).", "Our DFT code, r²SCAN single point with density of states (11 atoms, 144 k-points, 1,152-point k-mesh for the density of states): 16 s on 16 vCPUs (AMD EPYC).", "Our DFT code, r²SCAN+SOC single point with density of states (11 atoms, 144 k-points, 1,152-point k-mesh for the density of states): 43 s on 16 vCPUs (AMD EPYC).", "Together these used 1.9 vCPU-hours."]}}